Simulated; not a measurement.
{"layers_of": "CH2CHCH2", "formula": "C3H5", "series": "Only the coverage changes.", "face": "NiAl(100)", "about": "Part of a network of reactions for the thermal atomic layer deposition of NiAl on itself. The slab was cut from the crystal at rev-vdW-DF2's lattice (a = 2.881 Å), and is 8.6 Å thick, with its lowest 57% of atoms held and Al outermost. In rev-vdW-DF2 its surface energy is 26% above that of the lowest face that was tried, (110), at chemical potentials midway between those of the film's equilibria with its two neighbouring solids. In rev-vdW-DF2's tests of this slab with Cl, CO and an adatom, a finer k-mesh than the energies' moved an energy of adsorption by up to 0.02 eV (1.4%), a wider cell (where the site was the same) by 0.007 eV (0.4%), and more held layers by 0.03 eV (1.9%), where the percentages are of those energies' mean size.", "method": "Plane-wave PAW DFT in our DFT code. rev-vdW-DF2 made the structures and vibrations, from starts that learned potentials proposed, and r²SCAN+rVV10, optB88-vdW and RPBE are single points on those structures. optB88-vdW is close kin to rev-vdW-DF2, so their agreement shows little. RPBE has no dispersion, so it binds large fragments too weakly, to the slab and to each other. A star marks what is adsorbed. Energies are electronic, with no zero-point energy unless they say so. PET-MAD ran with D3 dispersion. The slab is Al48Ni36, with its lowest 48 atoms held, in a cell of 1.00 nm² by 27.5 Å, with a dipole correction. Its k-mesh is 2×2 shifted for structures and 3×3 shifted for energies, which are extrapolated from a Gaussian smearing of 0.2 eV. Each energy had a search for lower electronic states. rev-vdW-DF2's also tested for a magnet, and the other methods have spin only where it found one. Each layer is the lowest that was found with every copy whole and touching the slab, and with no atom of the slab over about 1.8 Å from its site. It has to repeat with the cell, so an order that doesn't fit is missed. Copies may not come within bonding distance, of about 1.25 single bonds, except by metal, Si or B atoms, or as bare P. Nothing here tests a layer against breaking up, or against a compound of the film.", "known_errors": ["Against 9 binding energies of H, O and small molecules on Ru, Rh and Ir, derived from measurements, the mean absolute error was 0.33 eV (29% of the mean size) in rev-vdW-DF2, 0.49 (43%) in r²SCAN+rVV10, 0.33 (29%) in optB88-vdW and 0.29 (25%) in RPBE. In rev-vdW-DF2, all of them were too strong. RPBE's error is mostly that of NH₃ and two alkanes, which it binds too weakly or not at all. In rev-vdW-DF2, 7 differences between them of over 0.2 eV (0.61 on average) were 25% off, and 100% had the right sign. So rev-vdW-DF2 missed our pass mark (0.2 eV and 25%, with differences under 50% off and 85% right in sign). Trends between faces are barely tested. No measured case had a halogen, a precursor or a large ligand, or was on Mo or a compound.", "Against the 7 densest layers seen in vacuum on Ru and Rh, the mean absolute error was 0.10 of a layer (17% of the mean size) in rev-vdW-DF2, 0.14 (23%) in r²SCAN+rVV10, 0.10 (17%) in optB88-vdW and 0.08 (14%) in RPBE. Ours end where one more molecule binds by under 30 kT, partly at assumed temperatures, and Cl's and Br's were 56% and 31% too dense in rev-vdW-DF2, though slow sticking may limit the measured ones. Against 2 measured falls of binding with coverage on Ru, the mean absolute error was 0.18 eV (41% of the mean size) in rev-vdW-DF2, 0.15 (34%) in r²SCAN+rVV10, 0.18 (40%) in optB88-vdW and 0.07 (16%) in RPBE. So rev-vdW-DF2 met our pass mark (20% in the layers, and 0.2 eV and 50% in the falls). No measured case was of a large ligand, or on Mo or a compound.", "For 42 random fragments and faces, a search twice as long from another seed differed by 0.010 eV a copy on average over 216 counts (4% of their mean change with coverage), and 0.24 at worst, where no atom of the slab had moved by over 0.8 Å. Where one had, it was 0.037 eV a copy on average over 69 counts (11% of their mean change with coverage), and 0.23 at worst.", "In 54 random cases with no spin in the narrower cells, VASP's r²SCAN+rVV10 gave the changes in a copy's mean energy with coverage within 0.011 eV of this program's on average (2.4% of their mean size), and 0.05 eV at worst."], "search": "At each count the learned potential PET-MAD began 80 to 96 relaxations, of ordered and random arrangements and of changes to the lowest. Another learned potential also ranked the lowest, with short anneals. DFT relaxed up to 4 of each count, and a lower one may exist.", "reaction": "3 CH4(g) → CH2CHCH2* + 3.5 H2(g)", "how_to_read": "A further copy's energy is the mean for those added since the row before. Structures have z from the clean slab's highest atom, and leave out H. Distances between copies leave out H.", "clean_face_in_rev-vdW-DF2": {"sides_Å": [[10.39, 0.0], [-3.99, 9.59]], "repeats_of_its_smallest_cell": 12, "work_function_eV": 4.22, "highest_atoms_Å": "Ni 2.40 8.79 -1.36; Ni 4.79 7.19 -1.37; Ni 7.19 5.59 -1.36; Ni -1.60 7.99 -1.37; Ni 0.80 6.39 -1.37; Ni 3.20 4.79 -1.37; Ni 5.59 3.20 -1.37; Ni 7.99 1.60 -1.36; Ni -0.80 4.00 -1.36; Ni 1.60 2.40 -1.36; Ni 3.99 0.80 -1.37; Ni 0.00 0.00 -1.37; Al 2.80 6.79 0.00; Al 5.19 5.19 0.00; Al 7.59 3.59 0.00; Al -1.20 5.99 0.00; Al 1.20 4.40 0.00; Al 3.60 2.80 0.00; Al 5.99 1.20 0.00; Al 4.39 9.19 0.00; Al -0.40 2.00 0.00; Al 2.00 0.40 0.00; Al 0.40 8.39 0.00; Al 6.79 7.59 0.00"}, "layers": [{"copies": 1, "per_nm²": 1.0, "each_further_copy_eV": {"rev-vdW-DF2": 1.32, "r²SCAN+rVV10": 1.59, "optB88-vdW": 1.21, "RPBE": 2.3, "range": "1.09 eV, 68% of their mean size (0.38 eV without RPBE)", "signs": "agree"}, "in_rev-vdW-DF2": {"copies_by_their_bonds": {"C to 1 Al (×3)": 1}, "bonds_to_the_slab_Å": {"C–Al": "2.03 to 2.04"}, "mean_bader_charge_e": -1.95, "work_function_eV": 4.3, "largest_move_of_a_slab_atom_Å": 0.17, "structure_Å": "C -0.40 8.59 2.03; C -1.83 9.15 1.96; C -2.94 8.08 2.03"}}, {"copies": 2, "per_nm²": 2.0, "each_further_copy_eV": {"rev-vdW-DF2": 1.44, "r²SCAN+rVV10": 1.71, "optB88-vdW": 1.33, "RPBE": 2.5, "range": "1.17 eV, 67% of their mean size (0.38 eV without RPBE)", "signs": "agree"}, "mean_of_all_copies_eV": {"rev-vdW-DF2": 1.38, "r²SCAN+rVV10": 1.65, "optB88-vdW": 1.27, "RPBE": 2.4}, "in_rev-vdW-DF2": {"copies_by_their_bonds": {"C to 1 Al (×3)": 2}, "bonds_to_the_slab_Å": {"C–Al": "2.03 to 2.04"}, "to_the_nearest_other_copy_Å": "3.94", "mean_bader_charge_e": -1.93, "work_function_eV": 4.38, "largest_move_of_a_slab_atom_Å": 0.18, "structure_Å": "C -0.39 8.61 2.00; C -1.83 9.16 1.93; C -2.92 8.07 2.00; C 5.70 4.55 2.00; C 6.76 3.43 1.93; C 6.17 2.01 2.00"}}, {"copies": 3, "per_nm²": 3.0, "each_further_copy_eV": {"rev-vdW-DF2": 1.61, "r²SCAN+rVV10": 1.87, "optB88-vdW": 1.49, "RPBE": 2.7, "range": "1.21 eV, 63% of their mean size (0.38 eV without RPBE)", "signs": "agree"}, "mean_of_all_copies_eV": {"rev-vdW-DF2": 1.46, "r²SCAN+rVV10": 1.72, "optB88-vdW": 1.35, "RPBE": 2.5}, "in_rev-vdW-DF2": {"copies_by_their_bonds": {"C to 1 Al (×3)": 3}, "bonds_to_the_slab_Å": {"C–Al": "2.04 to 2.05"}, "to_the_nearest_other_copy_Å": "4.07 to 4.08", "mean_bader_charge_e": -1.91, "work_function_eV": 4.43, "largest_move_of_a_slab_atom_Å": 0.21, "structure_Å": "C 3.91 -0.52 1.97; C 2.82 0.58 1.89; C 3.37 2.02 1.96; C -0.89 2.67 1.97; C -1.97 3.77 1.89; C -1.42 5.21 1.96; C 4.70 5.87 1.97; C 3.62 6.97 1.89; C 4.17 8.41 1.96"}}, {"copies": 4, "per_nm²": 4.0, "each_further_copy_eV": {"rev-vdW-DF2": 1.79, "r²SCAN+rVV10": 1.95, "optB88-vdW": 1.72, "RPBE": 3.3, "range": "1.58 eV, 72% of their mean size (0.23 eV without RPBE)", "signs": "agree"}, "mean_of_all_copies_eV": {"rev-vdW-DF2": 1.54, "r²SCAN+rVV10": 1.78, "optB88-vdW": 1.44, "RPBE": 2.7}, "in_rev-vdW-DF2": {"copies_by_their_bonds": {"C to 1 Al (×3)": 3, "C to 1 Al (×2)": 1}, "bonds_to_the_slab_Å": {"C–Al": "2.03 to 2.16"}, "to_the_nearest_other_copy_Å": "3.53 to 3.62", "mean_bader_charge_e": -1.64, "work_function_eV": 4.28, "largest_move_of_a_slab_atom_Å": 0.28, "structure_Å": "C 4.82 6.00 1.88; C 3.69 7.04 1.84; C 4.20 8.49 1.90; C 4.46 2.45 1.90; C 5.92 1.98 1.84; C 6.98 3.09 1.92; C 1.30 0.88 1.91; C 0.33 2.08 1.84; C 1.00 3.47 1.93; C -1.33 6.31 2.14; C -0.06 6.92 2.27; C 0.24 8.30 2.14"}}, {"copies": 5, "per_nm²": 5.0, "each_further_copy_eV": {"rev-vdW-DF2": 3.44, "r²SCAN+rVV10": 3.72, "optB88-vdW": 3.35, "RPBE": 4.86, "range": "1.51 eV, 39% of their mean size (0.37 eV without RPBE)", "signs": "agree"}, "mean_of_all_copies_eV": {"rev-vdW-DF2": 1.92, "r²SCAN+rVV10": 2.17, "optB88-vdW": 1.82, "RPBE": 3.13}, "in_rev-vdW-DF2": {"copies_by_their_bonds": {"C to 1 Al (×3)": 3, "C to 1 Al": 1, "C to 1 Al (×2)": 1}, "bonds_to_the_slab_Å": {"C–Al": "2.02 to 2.15"}, "to_the_nearest_other_copy_Å": "3.12 to 3.30", "mean_bader_charge_e": -1.43, "work_function_eV": 4.43, "largest_move_of_a_slab_atom_Å": 0.19, "structure_Å": "C -0.13 8.54 2.09; C 0.39 7.85 3.29; C 0.79 8.45 4.42; C 4.46 9.24 2.09; C 3.30 8.47 2.20; C 3.24 7.07 2.08; C 1.36 1.06 1.88; C 0.36 2.22 1.81; C 0.99 3.62 1.90; C 7.21 6.84 1.89; C 8.37 5.83 1.80; C 7.95 4.36 1.85; C 5.65 1.88 1.87; C 4.42 2.80 1.77; C 4.65 4.30 1.84"}}, {"copies": 6, "per_nm²": 6.0, "each_further_copy_eV": {"rev-vdW-DF2": 4.06, "r²SCAN+rVV10": 4.39, "optB88-vdW": 3.89, "RPBE": 4.95, "range": "1.06 eV, 25% of their mean size (0.50 eV without RPBE)", "signs": "agree"}, "mean_of_all_copies_eV": {"rev-vdW-DF2": 2.28, "r²SCAN+rVV10": 2.54, "optB88-vdW": 2.16, "RPBE": 3.43}, "in_rev-vdW-DF2": {"copies_by_their_bonds": {"C to 1 Al": 3, "C to 1 Al (×3)": 2, "C to 1 Al (×2)": 1}, "bonds_to_the_slab_Å": {"C–Al": "2.02 to 2.15"}, "to_the_nearest_other_copy_Å": "3.02 to 3.29", "mean_bader_charge_e": -1.11, "work_function_eV": 4.53, "largest_move_of_a_slab_atom_Å": 0.3, "structure_Å": "C 1.68 1.22 1.83; C 0.55 2.26 1.79; C 1.09 3.69 1.84; C 4.78 2.10 4.22; C 5.72 1.56 3.43; C 5.47 0.87 2.14; C 2.82 6.54 2.03; C 4.18 6.18 2.15; C 4.75 4.91 2.03; C 7.70 3.42 2.13; C 8.21 4.12 3.33; C 7.49 4.64 4.34; C -2.81 7.21 1.87; C -1.36 6.75 1.77; C -0.34 7.88 1.88; C 9.09 -1.25 4.44; C 8.30 -0.70 3.50; C 8.74 -0.15 2.19"}}, {"copies": 7, "per_nm²": 7.0, "each_further_copy_eV": {"rev-vdW-DF2": 4.93, "r²SCAN+rVV10": 5.45, "optB88-vdW": 4.77, "RPBE": 6.19, "range": "1.42 eV, 27% of their mean size (0.68 eV without RPBE)", "signs": "agree"}, "mean_of_all_copies_eV": {"rev-vdW-DF2": 2.66, "r²SCAN+rVV10": 2.95, "optB88-vdW": 2.54, "RPBE": 3.83}, "in_rev-vdW-DF2": {"copies_by_their_bonds": {"C to 1 Al": 5, "C to 1 Al (×3)": 2}, "bonds_to_the_slab_Å": {"C–Al": "1.98 to 2.14"}, "to_the_nearest_other_copy_Å": "3.04 to 3.20", "mean_bader_charge_e": -1.01, "work_function_eV": 4.68, "largest_move_of_a_slab_atom_Å": 0.3, "structure_Å": "C -0.13 8.20 1.74; C 0.11 6.71 1.76; C 1.63 6.51 1.79; C 7.90 -0.58 2.06; C 8.37 0.41 3.04; C 8.95 0.16 4.22; C 8.99 3.82 4.37; C 8.03 3.56 3.47; C 7.90 4.19 2.12; C 5.01 5.63 4.47; C 5.01 4.79 3.43; C 4.45 5.09 2.09; C 1.70 1.11 1.80; C 0.55 2.10 1.77; C 1.02 3.53 1.84; C 4.35 1.37 4.26; C 5.28 1.10 3.33; C 5.38 1.78 2.00; C 6.72 7.62 2.22; C 7.63 7.29 3.35; C 8.04 8.13 4.32"}}], "denser_layers": "With 8 copies PET-MAD's relaxations left no such layer: two copies came within bonding distance (30 starts); a copy rose out of contact with the slab (2 starts). DFT didn't try that count. Beyond 6 in the cell further copies bind over 3.5 eV more weakly than a lone one in rev-vdW-DF2, so those rows are forced packings. A real layer may saturate well before that.", "whether_the_methods_agree_on_further_copies": {"margin_eV": 0.05, "on_each_member's_sign": {"agree": 7, "disagree": 0}, "on_each_pair's_order": {"agree": 21, "disagree": 0}}, "run_times": ["a search for a fragment's layers with the learned potential PET-MAD (156 atoms): 7,384 s on 16 vCPUs (Intel Xeon).", "anneals by molecular dynamics, and relaxations with a learned potential, and not DFT, 7 runs (92 to 140 atoms): 89 to 134 s each on one shared H100.", "relaxations with a learned potential, and not DFT, 7 runs (92 to 140 atoms): 2 s each on one shared H100.", "rev-vdW-DF2 relaxation of a slab in our DFT code, 28 runs (84 to 140 atoms): 51 to 351 s each on 16 vCPUs (AMD EPYC, Intel Xeon).", "rev-vdW-DF2 single point on a slab in our DFT code, with a search for lower electronic states, 9 runs (84 to 140 atoms): 37 to 854 s each on 16 vCPUs (AMD EPYC, Intel Xeon).", "r²SCAN+rVV10 single point on a slab in our DFT code, with a search for lower electronic states, 8 runs (84 to 140 atoms): 126 to 438 s each on 16 vCPUs (AMD EPYC, Intel Xeon).", "optB88-vdW single point on a slab in our DFT code, with a search for lower electronic states, 8 runs (84 to 140 atoms): 53 to 113 s each on 16 vCPUs (AMD EPYC, Intel Xeon).", "RPBE single point on a slab in our DFT code, with a search for lower electronic states, 8 runs (84 to 140 atoms): 36 to 78 s each on 16 vCPUs (AMD EPYC, Intel Xeon)."]}